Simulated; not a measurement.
{"formula": "MgWO3(TeO3)", "space_group": "R3", "property": "band gap under pressure", "method": {"name": "r²SCAN+rVV10, from cells of slightly less and more volume with the shape and atoms relaxed, at 0 K", "program": "dft", "known_error": "In our tests of r²SCAN on nine mostly stiff crystals without moments, the gap's dE/d ln V was on average 1.0 eV from the measured one and its dE/dP 7 meV per GPa, though a soft crystal's error per GPa can be many times that."}, "notes": ["Its molecules, chains or layers are only weakly bound to one another, so the modulus, and any slope per GPa, is rough.", "The slopes leave out spin–orbit coupling, which can change them.", "The remaining notes are on the crystal's structure and ground state.", "In a wide-gap oxide of Ti, V, Nb, Ta, Mo or W, the gap in r²SCAN+rVV10 is typically 0 to 15% below the measured edge of absorption, by our tests."], "caution": "The crystal's structure or ground state is in some doubt; see the notes after the results.", "structure": {"cell": {"a": 5.171, "c": 16.137}, "sites": [["Mg", "3a", 0, 0, 0], ["W", "3a", 0, 0, 0.3065], ["Te", "3a", 0, 0, 0.7838], ["O", "9b", 0.003, 0.3542, 0.0609], ["O", "9b", 0.05, 0.7098, 0.9253]], "relaxed_in": "r²SCAN+rVV10", "starting_structure": "a calculated one from the Materials Project"}, "values": {"gap_slope_with_pressure_meV_per_GPa": -43.8, "gap_slope_with_log_volume_eV": 1.9, "least_direct_gap_slope_with_log_volume_eV": 2.73, "hydrostatic_bulk_modulus_GPa": 43.3}, "ground_state": {"method": "r²SCAN+rVV10", "program": "dft", "energy_above_hull_meV_per_atom": 114, "band_gap_eV": 3.5, "band_gap_with_spin_orbit_eV": 3.43, "magnetic_order": "none"}, "notes_on_the_results": {"notes": ["With 2% less and more volume (steps of 0.02 in ln V), and the shape and atoms relaxed, the pressure changes by +0.94 and −0.80 GPa, which is a bulk modulus of 43.3 GPa. Each 1% of volume changes a by 0.20% and c by 0.59%.", "The r²SCAN+rVV10 gap changes by −41 meV when squeezed and by +35 meV when stretched, so dE/d ln V is 1.90 eV and dE/dP is −43.8 meV per GPa.", "The least direct gap changes by −58 meV when squeezed and by +51 meV when stretched, so its dE/d ln V is 2.73 eV and its dE/dP is −63.0 meV per GPa.", "The remaining notes are on the crystal's structure and ground state.", "Learned potentials relaxed some other structures of this formula and put them higher, and DFT didn't calculate them, so one may still be lower."]}, "run_times": {"this_property": ["r²SCAN+rVV10 relaxation in a fixed cell, 5 runs (9 atoms, 7×7×7 k-mesh): from 5 s (2 steps) to 33 s (6 steps) on 16 vCPUs, summing to 75 s.", "r²SCAN+rVV10 single point with band energies, 3 runs (9 atoms, 81 k-points, bands at 53 k-points): 13 to 14 s each on 4 vCPUs (Intel Xeon), summing to 41 s.", "Together these used 23 vCPU-minutes."]}}